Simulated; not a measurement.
{"material": "amorphous P₀.₈Dy₀.₂O₁.₆₇N₀.₄₂ on GaN", "family": "amorphous insulators on GaN and silicon carbide", "design": {"channel": "GaN", "host": "P", "guest": "Dy", "share": 0.2, "nitrogen": 0.2}, "what": "band alignment of amorphous P₀.₈Dy₀.₂O₁.₆₇N₀.₄₂ on GaN(0001)", "method": "The line-up is the mean of 10 stacks in r²SCAN, and the insulator's edges are the median of 5 vibrating cells in dielectric-dependent PBE0. All were quenched with the learned potential PET-MAD. The channel's edges are HSE06's, with spin–orbit coupling. The code is our DFT code, but for the channel's lattice and spin–orbit shift and the permittivity, which are VASP's. The interfaces are abrupt, with no interlayer. A stack has a gap if r²SCAN gives it over 0.3 eV at its one k-point. The others are averaged in, and the barriers are unsound if they are the majority. The optical permittivity is from r²SCAN in VASP.", "check_against_measurements": {"summary": "Barriers for holes were compared with 18 photoemission values from three groups, mostly of simple oxides on GaN. A change of insulator within one group's values was 0.63 eV off, against 1.03 eV for predicting no change, but among the metal oxides alone it was hardly better than predicting no change. Barriers for electrons failed the same check (1.6 eV off, no better than no change), and oxynitrides, the interface's own dipole and the other properties are unchecked.", "properties": {"barrier for holes": {"bar": "missed, with an error in a change of 0.63 eV, where 0.5 was allowed and predicting no change gives 1.03", "least_change_taken_as_resolved": "0.65 eV"}}, "failed": {"barrier for electrons": "an error in a change of 1.63 eV, against a bar of 0.50 and 1.60 for predicting no change"}}, "known_limit": "Against 12 measured cases on GaN and SiC, ten of this method's conduction edges were within about 0.8 eV, as often high as low. MgO's was about 3 eV too low, and that of an oxide of Al and Ti 1.5 eV too high. So a change in the barrier for electrons between insulators was no better than predicting none. Where our DFT code holds a lanthanide's 4f shell in the core, it uses pslibrary's PAW files with an added f projector. That projector was set by agreement with VASP, so a repeat in VASP isn't wholly independent.", "caveats": ["The learned potential treated Dy as Y. DFT has Dy with its 4f shell in the core, so the edges leave out any 4f levels.", "By our own rule, a cell is partly crystallised if its cations' strongest Bragg peak is over half a perfect crystal's. Glassy ones have 0.15 to 0.4 of it, and some lie between.", "The hybrid's gaps of these glasses can miss those of real films by about 2 eV either way. Silica's is 9.9 eV against a measured 8.9 (Afanas'ev and Stesmans, 2000), and MgO's barriers on GaN are 2.3 eV for holes and 0.1 for electrons, against a measured 1.2 and 2.8 (Supardan and colleagues, 2019)."], "percent_of_stacks_with_a_gap": 50.0, "channel_gap_ev": 3.154, "values": {"electron_barrier_ev": 4.137, "hole_barrier_ev": 0.778, "insulator_gap_ev": 8.069, "density_g_cm3": 3.136, "optical_permittivity": 2.495}, "standard_errors_of_sampling": {"electron_barrier_ev": 0.354, "hole_barrier_ev": 0.244, "insulator_gap_ev": 0.335, "density_g_cm3": 0.092, "optical_permittivity": 0.041}, "partly_crystallised_but_counted_with_the_rest": {"stacks": "0 of 10", "cells_of_the_glass": "0 of 5"}, "definitions": "The barrier for holes is the channel's valence edge less the insulator's, and that for electrons is the insulator's conduction edge less the channel's. By our own rule, the glass's valence edge passes over one filled level for every 20 anions, which in oxides usually puts it 0.2 to 0.7 eV under the highest, and with nitrogen can put it further. Its conduction edge passes over up to as many empty levels that are spread over fewer than ten atoms.", "run_times": ["r²SCAN and HSE06 on the channel's crystal in our DFT code (4 atoms): 11 s on 16 vCPUs (Intel Xeon).", "melt, quench and vibrations of the glass with PET-MAD, 6 runs (108 atoms): 1,789 to 2,422 s each on 4 vCPUs (AMD EPYC).", "r²SCAN relaxation of the glass in our DFT code, 5 runs (108 atoms): 237 to 2,821 s each on 16 vCPUs (AMD EPYC, Intel Xeon).", "levels of the glass in our DFT code, once with HSE06 and twice with dielectric-dependent PBE0, 5 runs (108 atoms): 216 to 279 s each on 16 vCPUs (AMD EPYC).", "r²SCAN relaxation of the glass in our DFT code, with no result: 539 s on 16 vCPUs (AMD EPYC).", "melt and quench of the insulator on the channel with PET-MAD, 10 runs (300 atoms): 807 to 5,906 s each on 16 vCPUs (AMD EPYC, Intel Xeon).", "r²SCAN relaxation of the stack in our DFT code, 10 runs (390 atoms): 455 to 2,543 s each on 16 vCPUs (AMD EPYC, Intel Xeon)."]}